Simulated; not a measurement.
{"formula": "CrZrTaO6", "space_group": "P4_2nm", "property": "a calculation that gave no result", "of": {"calculation": "magnetocrystalline anisotropy", "settings": {"functional": "r2SCAN", "self-consistent": false}}, "method": {"name": "magnetocrystalline anisotropy, for the crystal as relaxed in r²SCAN+U (U = 1 eV on Cr)", "program": "dft"}, "notes": ["The remaining notes are on the crystal's structure and ground state.", "In our tests on oxides, the gap in r²SCAN with a U missed measured ones by 0.5 eV on average, and was about as often too wide as too narrow.", "r²SCAN+U can choose the wrong magnetic order, or give one to a crystal that really has none."], "structure": {"cell": {"a": 4.723, "c": 9.304}, "sites": [["Cr", "2a", 0, 0, 0], ["Zr", "2a", 0, 0, 0.3306], ["Ta", "2a", 0, 0, 0.6658], ["O", "4c", 0.1876, 0.1876, 0.833], ["O", "4c", 0.1988, 0.1988, 0.5095], ["O", "4c", 0.2008, 0.2008, 0.161]], "relaxed_in": "r²SCAN+U (U = 1 eV on Cr)", "starting_structure": "a calculated one from the Alexandria database"}, "ground_state": {"method": "r²SCAN+U", "program": "dft", "energy_above_hull_meV_per_atom": 32, "magnetic_order": "antiferromagnetic"}, "notes_on_the_results": {"notes": ["The anisotropy is not settled, since the spins' response to spin–orbit coupling comes out unstable. An unstable response may be the method's fault, or the calculated collinear order may be no minimum."]}, "run_times": {"this_calculation": ["r²SCAN single point with force-theorem magnetic anisotropy, stopped by an error, 3 runs (36 atoms, 45 k-points, spin-polarised): 1.8 to 3.3 min each on 16 vCPUs (AMD EPYC), summing to 7.1 min."]}}